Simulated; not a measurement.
{"formula": "Eu6NpO12", "space_group": "R-3", "property": "Mössbauer parameters", "of": {"nucleus": "237Np"}, "method": {"name": "r²SCAN", "program": "dft", "known_error": "In our tests its isomer shifts missed 6 measured ones by 6 mm/s on average, of a range of 92."}, "notes": ["The parameters are for atoms at rest. They are calculated with harder PAW data than usual. Velocities are for the γ ray of 59.54 keV. The coupling is eQVzz, for the ground level's tabulated quadrupole moment Q of +3886 mb (Stone, IAEA, INDC(NDS)-0833, 2021).", "The isomer shift is against NpAl₂, from the density at the nucleus by a straight line that is fitted to the measured shifts of 6 sites. So few sites, of which only one is in a metal, make the known error itself unsure. The one of Np(VI) was missed by 16 mm/s when it was left out of the fit. We haven't compared this nucleus's calculated couplings with measured ones.", "Spin–orbit coupling is left out, which can move the gradients at and beside Eu and Np. In our tests it moved some heavy elements' by next to nothing, and Bi's in Bi₂Se₃ by over half.", "The gradients are those of the magnetic state, whose order, uneven filling of the orbitals or slight distortion can give a site a gradient or an asymmetry that the structure's symmetry forbids.", "The line was fitted to shifts from −57 to +35 mm/s, so one outside that range may be further off.", "The remaining notes are on the crystal's structure and ground state.", "r²SCAN puts Eu's filled 4f levels too high, which narrows the gap of a compound of divalent Eu or closes it, and its volume can be 5% too small. It also binds trivalent Eu too weakly, by about 0.6 eV for each Eu atom beyond its usual error, in our test against measurement.", "A partly filled 5f shell has several states in r²SCAN, and a calculation can end in one that is up to 0.1 eV per atom above the lowest, with another gap and another ranking of the magnetic orders.", "The ground state's moments on neptunium are the spins alone, without the orbital moments that spin–orbit coupling brings. The real moments on neptunium, and their order, may be quite different, or they may vanish.", "r²SCAN puts the filled 5f levels of neptunium too high and the empty ones too low, so the real gap may be much wider than r²SCAN's, as it was by 1.5 to 2 eV in our tests of three dioxides.", "r²SCAN can choose the wrong magnetic order, or give one to a crystal that really has none."], "caution": "The crystal's structure or ground state is in some doubt; see the notes after the results.", "structure": {"cell": {"a": 10.058, "c": 9.621}, "sites": [["Eu", "18f", 0.0437, 0.2544, 0.6475], ["Np", "3a", 0, 0, 0], ["O", "18f", 0.0319, 0.2242, 0.4003], ["O", "18f", 0.0421, 0.1945, 0.8906]], "relaxed_in": "r²SCAN", "starting_structure": "a guess, made by putting other elements into another crystal's structure, and relaxing or resizing it with learned potentials"}, "values": {"sites": {"Np": {"isomer_shift_mm_per_s": -61, "quadrupole_coupling_mm_per_s": null}}}, "ground_state": {"method": "r²SCAN", "program": "dft", "energy_above_hull_meV_per_atom": 0, "magnetic_order": "ferromagnetic", "kind_of_order_is_decided_in_this_method": false}, "notes_on_the_results": {"notes": ["At Np the calculation gives a quadrupole coupling eQVzz of +103.66 mm/s, from Vzz = +53.0 along c and η = 0, with Vzz in 10²¹ V/m².", "No quadrupole coupling is given as a value, since the f shell may be partly filled, and this calculation can't be relied on for which of its orbitals are filled.", "No hyperfine field is given, since at Np it usually comes mostly from the 5f electrons' orbital moment, which needs spin–orbit coupling.", "The remaining notes are on the crystal's structure and ground state.", "Its Eu has a moment of about 6 μB, which marks it as trivalent, or nearly so. The real trivalent ion has no moment in its ground state, since its orbital moment, which is left out here, cancels its spin. r²SCAN also puts its one empty majority-spin 4f level at or just above the Fermi level, which closes any real gap or makes it far too narrow.", "The magnetic order is undecided, since the lowest states are too close to rank with confidence."]}, "run_times": {"this_property": ["r²SCAN single point with electric field gradients (19 atoms, 160 k-points, spin-polarised, 800 eV cutoff): 1.9 min on 16 vCPUs (AMD EPYC)."]}}